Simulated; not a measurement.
{"formula": "MgCr2HfS6", "space_group": "R3", "property": "magnetocrystalline anisotropy and orbital moments", "method": {"name": "r²SCAN with spin–orbit coupling, in the projected form, by second variation, without the spins' canting", "program": "dft", "known_error": "On insulators with first-row d³ or high-spin d⁵ ions in our tests, it missed the measured anisotropy by up to 0.35 meV per magnetic atom. On eight of those in the DFT code, second variation missed by up to 0.13 meV, which was half of that crystal's measured value, and gave the wrong sign for one with a tiny anisotropy. r²SCAN has no unique form for spins that can tilt. On 60 random magnets with small cells, in the DFT code but with older PAW data and coarser k-meshes, the spin–orbit part in its multicollinear form, which we trust less, differed from the projected form's by a median of 21%, and had the other sign for 6."}, "notes": ["With so heavy an element, second variation can be a third off a self-consistent result.", "The anisotropy is for 0 K, and includes the dipolar energy. We haven't tested the orbital moments against measurements.", "An element's sites are numbered as they come in the structure.", "The remaining notes are on the crystal's structure and ground state.", "r²SCAN can choose the wrong magnetic order, or give one to a crystal that really has none."], "caution": "Some of these results are doubtful; see the notes after them.", "values": {"anisotropy_constant_MJ_per_m3": -0.049, "anisotropy_energy_meV_per_magnetic_atom": -0.029, "easy_plane_at_right_angles_to": "c", "direction_is_clear_of_the_known_error": false, "spin_magnetisation_T": 0.37, "orbital_moments_μB": {"spins along c": {"Cr1": -0.016, "Cr2": -0.02, "Hf": -0.003}, "spins along a": {"Cr1": -0.017, "Cr2": -0.016, "Hf": -0.003}}}, "structure": {"cell": {"a": 6.219, "c": 16.893}, "sites": [["Mg", "3a", 0, 0, 0], ["Cr", "3a", 0, 0, 0.1939], ["Cr", "3a", 0, 0, 0.6942], ["Hf", "3a", 0, 0, 0.5038], ["S", "9b", 0.0306, 0.3469, 0.7689], ["S", "9b", 0.0358, 0.6895, 0.2691]], "relaxed_in": "r²SCAN", "starting_structure": "a calculated one from the Alexandria database"}, "ground_state": {"method": "r²SCAN", "program": "dft", "energy_above_hull_meV_per_atom": 91, "magnetic_order": "ferromagnetic"}, "notes_on_the_results": {"notes": ["Spin–orbit coupling is added to the collinear state by second variation. In r²SCAN the spin moments within atomic spheres are Cr1 2.75, Cr2 2.78, S1 −0.04, S2 −0.04 μB. Without spin–orbit coupling, and on a rough k-mesh, the gap is about 1.1 eV.", "The spins come out lying in the plane at right angles to c. Along c they cost 0.0286 meV per magnetic atom more, so K = −0.049 MJ/m³. K is less than semilocal functionals usually miss by in an insulator, so which direction is easier isn't settled.", "In meV per magnetic atom, the energy along a less that along c is made of −0.0299 from spin–orbit coupling in second variation and +0.0013 from the dipolar fields between the atoms (without a sample's shape). Half the change in each element's spin–orbit energy is Mg +0.0000, Cr −0.0141, Hf −0.0159, S −0.0001. That splits what two elements cause together equally between them, and would add up to the first part if second order were exact.", "Orbital moments are means over a site's atoms, projected on orthogonalised (Löwdin) atomic orbitals, in second variation, and positive where parallel to the atom's spin.", "The anisotropy field 2|K|/M would be 0.330 T, but no field, magnetic hardness or energy product is given as a value, since K's sign isn't settled.", "The dipolar part is summed over the spin density of the run without spin–orbit coupling. It leaves out each atom's field on itself, taking an atom to be all the points that lie nearest to it.", "In its projected form, r²SCAN sees the spin density only along the direction that is being tested, so a tilt of the spins away from that direction has no exchange field. Symmetry lets the spins cant when they lie along some of these directions. The projected form leaves out the energy of that canting, which can exceed the whole anisotropy, and reverse its sign. Second variation in the multicollinear form, which includes canting but can also give an ion a false anisotropy, above all one of spin ½, would make the whole energy along a less that along c −0.070 meV per magnetic atom, in place of −0.029.", "The finest k-mesh has 784 points, with a smearing of 0.05 eV. The directions are compared by their free energies at that smearing. The PAW data and the cutoff, of 528 eV, are the defaults of the DFT code.", "The remaining notes are on the crystal's structure and ground state.", "Without a U, the gap in r²SCAN of a compound with moments on an open d shell can be several times too narrow."]}, "run_times": {"this_property": ["r²SCAN single point (10 atoms, 98 k-points, spin-polarised): 17 s on 4 vCPUs (Intel Xeon).", "NumPy and SciPy, dipolar sum over the spin density: 6 s on 4 vCPUs (Intel Xeon).", "r²SCAN single point with force-theorem magnetic anisotropy, continued from the converged state, 3 runs (10 atoms, 98 k-points, spin-polarised): from 44 s to 3.1 min (784-point k-mesh for the non-self-consistent bands) on 4 vCPUs (Intel Xeon), summing to 6.2 min.", "Together these used 26 vCPU-minutes."]}}